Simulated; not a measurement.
{"formula": "CdSnP2", "space_group": "I-42d", "property": "relaxed structure and ground state", "method": {"name": "MS2", "program": "VASP 6.6.1", "in_general": "The crystal is relaxed with density functional theory in VASP, a plane-wave PAW code, using MS2, a meta-GGA functional, with spin. DFT starts from a learned potential's guess (PET-MAD or PET-OMat) where that lies near the starting structure, and from the starting structure too where the guess goes far. A few collinear magnetic orders are tried wherever a moment survives, and the relaxation keeps the starting symmetry unless such an order lowers it. All this is at 0 K, for perfectly ordered crystals, without zero-point energy, spin–orbit coupling, a Hubbard U or long-range dispersion forces. VASP gives the energies, forces and stresses, and our own optimiser moves the atoms and the cell, with the stress corrected for the finite cutoff. In our tests, runs on one structure settled in states up to 0.17 eV per atom apart, and volumes were up to 8% too small."}, "values": {"volume_Å3_per_atom": 25.4, "density_g_per_cm3": 4.79, "formation_energy_eV_per_atom": -0.077, "band_gap_eV": 0.81, "least_direct_gap_eV": 0.81, "magnetic_order": "none"}, "structure": {"cell": {"a": 5.922, "c": 11.586}, "sites": [["Cd", "4a", 0, 0, 0], ["Sn", "4b", 0, 0, 0.5], ["P", "8d", 0.2577, 0.25, 0.125]], "relaxed_in": "MS2", "starting_structure": "a calculated one from the Materials Project", "before_relaxation": {"space_group": "I-42d", "cell": {"a": 5.931, "c": 11.618}, "sites": [["Cd", "4a", 0, 0, 0], ["Sn", "4b", 0, 0, 0.5], ["P", "8d", 0.2582, 0.25, 0.125]]}}, "notes_on_the_results": {"notes": ["Relaxed CdSnP₂: space group I-42d, 8 atoms in the primitive cell, 25.40 Å³ per atom, 4.79 g/cm³", "Neighbours: Cd has 4 P at 2.57 Å [CdP₄ tetrahedron]. Sn has 4 P at 2.52 Å [SnP₄ tetrahedron]. P has 2 Sn at 2.52 Å and 2 Cd at 2.57 Å.", "Formation energy: −0.077 eV per atom, from hcp Cd (space group P6_3/mmc), white Sn (space group I4_1/amd; MS2 puts this form 43 meV per atom lower than grey Sn) and black P (space group Cmce; measured enthalpies usually start from red P or else from white P, which lies higher).", "Magnetism: no moments survive from a start with parallel spins.", "Band gap (MS2): 0.81 eV, direct, at Γ."]}, "run_times": {"this_calculation": ["VASP, MS2 single point, 3 runs (8 atoms): from 1.8 min (3×3×3 k-mesh, spin-polarised, light settings) to 5.4 min (128 k-points) on 4 vCPUs, summing to 11 min.", "The learned potential PET-OMat, finite-difference Hessian to precondition DFT's relaxation (8 atoms): 9 s on 4 vCPUs (AMD EPYC).", "VASP, MS2 relaxation (8 atoms, 75 k-points, 3 steps): 3.9 min on 4 vCPUs (Intel Xeon).", "VASP, MS2 single point with band energies (8 atoms, 5×5×5 k-mesh, bands at 73 k-points): 13 min on 4 vCPUs (AMD EPYC).", "Together these used 1.9 vCPU-hours."]}}